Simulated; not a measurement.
{"formula": "RuOsTe4", "space_group": "P2/m", "property": "band gap", "method": {"name": "HSE06, without phonons or spin–orbit coupling, but for the values that name the coupling", "program": "dft", "known_error": "In our tests on 13 compounds of Ru, Rh or Os without moments, to which it gave under 2.3 eV, HSE06's gap was always wider than the measured one, by 0.35 eV on average."}, "notes": ["HSE06's band edges were sought on its k-mesh, at points where the ground state's bands lie at or near their edges, and where its own levels pointed to a narrower gap. So a place that symmetry doesn't fix is usually taken from those bands, and is only rough.", "The change that spin–orbit coupling makes to the gap is from HSE06 made self-consistent with it.", "Coordinates of k are in the reciprocal axes of the conventional cell."], "structure": {"cell": {"a": 5.328, "b": 4.056, "c": 6.439, "beta": 89.97}, "sites": [["Ru", "1a", 0, 0, 0], ["Os", "1h", 0.5, 0.5, 0.5], ["Te", "2m", 0.2213, 0, 0.633], ["Te", "2n", 0.2792, 0.5, 0.1329]], "relaxed_in": "r²SCAN", "starting_structure": "a calculated one from the Open Quantum Materials Database"}, "values": {"band_gap_eV": 1.05, "gap_type": "indirect", "valence_top_at": "near k = (0.36, 0, 0.06)", "conduction_bottom_at": "near k = (0.01, 0, 0.32)", "least_direct_gap_eV": 1.56, "least_direct_gap_at": "near k = (0.05, 0, 0.31)", "band_gap_with_spin_orbit_eV": 0.99, "least_direct_gap_with_spin_orbit_eV": 1.59}, "ground_state": {"method": "r²SCAN", "program": "dft", "energy_above_hull_meV_per_atom": 0, "band_gap_eV": 0.62, "band_gap_with_spin_orbit_eV": 0.58, "magnetic_order": "none"}, "run_times": {"this_property": ["HSE06 single point with band energies, 2 runs (6 atoms): 9 s (24 k-points, bands at 3 k-points) and 15 s (120 k-points, bands at 8 k-points) on 16 vCPUs (AMD EPYC).", "HSE06 single point (6 atoms, 120 k-points): 12 s on 16 vCPUs (AMD EPYC).", "HSE06+SOC single point with band energies (6 atoms, 24 k-points, bands at 3 k-points): 30 s on 16 vCPUs (AMD EPYC).", "Together these used 18 vCPU-minutes."]}}